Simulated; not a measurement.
{"formula": "Cs2K2IrO6", "space_group": "C2/m", "property": "Mössbauer parameters", "of": {"nucleus": "193Ir"}, "method": {"name": "r²SCAN", "program": "dft", "known_error": "These runs use the DFT code's usual PAW data, as the ground state did."}, "notes": ["The hyperfine field rests on the calculated magnetic order, leaves out its orbital and dipolar parts, which can be as large, and isn't given as a value. It has hardly been tested at this nucleus, and may be several times off.", "Spin–orbit coupling is left out, which can move the gradients at and beside Ir. In our tests it moved some heavy elements' by next to nothing, and Bi's in Bi₂Se₃ by over half.", "The gradients are those of the magnetic state, whose order, uneven filling of the orbitals or slight distortion can give a site a gradient or an asymmetry that the structure's symmetry forbids.", "The gradient at Ir depends on how its open d shell is filled, which spin–orbit coupling, left out here, can change. In our tests on four salts of Fe with nearly degenerate d orbitals, the splittings were mostly 1.6 to 3 times too large.", "The remaining notes are on the crystal's structure and ground state.", "The magnetic orders were compared without spin–orbit coupling, which is strong on Ir, and can change which is lowest.", "r²SCAN can choose the wrong magnetic order, or give one to a crystal that really has none."], "caution": "The crystal's structure or ground state is in some doubt; see the notes after the results.", "structure": {"cell": {"a": 6.585, "b": 10.599, "c": 6.755, "beta": 107.66}, "sites": [["Cs", "4g", 0, 0.1791, 0], ["K", "4h", 0, 0.3441, 0.5], ["Ir", "2c", 0, 0, 0.5], ["O", "4i", 0.1735, 0, 0.3265], ["O", "8j", 0.1736, 0.126, 0.666]], "relaxed_in": "r²SCAN", "starting_structure": "a calculated one from the Alexandria database"}, "values": {"sites": {"Ir": {"isomer_shift_mm_per_s": 2.28, "quadrupole_splitting_mm_per_s": 4.04, "Vzz_1e21_V_per_m2": 26.2, "asymmetry": 0.03, "Vzz_axis": "towards a neighbouring O", "contact_hyperfine_field_T": null}}}, "ground_state": {"method": "r²SCAN", "program": "dft", "energy_above_hull_meV_per_atom": 82, "magnetic_order": "antiferromagnetic", "kind_of_order_is_decided_in_this_method": false}, "notes_on_the_results": {"notes": ["The parameters are for atoms at rest. Velocities are for the γ ray of 73 keV. The splitting has the sign of eQVzz, for the ground level's tabulated quadrupole moment Q of +751 mb (Stone, IAEA, INDC(NDS)-0833, 2021).", "At Ir the calculation gives a contact hyperfine field of size 27.6 T.", "By Löwdin's projections in the DFT code, Ir's d orbitals hold 6.37 electrons, and dxy + dx²−y² − (dxz + dyz)/2 − dz² is +0.27, with z along the axis of Vzz. These counts move charge from anions to cations, so they compare only between sites with like neighbours, and to about 0.03 electron. A positive imbalance makes Vzz more positive, but uneven p orbitals, which aren't counted, often outweigh it.", "The isomer shift is against Ir metal, from the density at the nucleus by a straight line that is fitted to the measured shifts of 7 sites. So few sites make the known error itself unsure, and five of them are complex ions, which we calculated in salts of our own choice.", "The remaining notes are on the crystal's structure and ground state.", "The magnetic order is undecided, since the lowest states are too close to rank with confidence.", "Without a U, the gap in r²SCAN of a compound with moments on an open d shell can be several times too narrow.", "We don't give the band gap with spin–orbit coupling, which is in doubt."]}, "run_times": {"this_property": ["r²SCAN single point with electric field gradients (22 atoms, 256 k-points, spin-polarised): 1.8 min on 16 vCPUs (Intel Xeon).", "r²SCAN single point (22 atoms, 256 k-points, spin-polarised): 2.9 min on 16 vCPUs (Intel Xeon).", "Together these used 75 vCPU-minutes."]}}